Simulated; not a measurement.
{"kind": "a ferroelectric domain wall's energy and its barrier to moving", "material": "KNbO₃", "phase": "the tetragonal perovskite (P4mm), whose non-polar parent is cubic", "condition": "a bulk crystal strained across its polar axis, by −3% in both directions, with c relaxed, as in a film", "wall": "180° wall on (110)", "method": "Plane-wave PAW DFT at 0 K, with no applied field and no zero-point energy, in our DFT code, whose builds are named with the runs below. The main method is r²SCAN+rVV10, on whose forces the structures were relaxed. The periodic cell has 55 sites and two walls, and is 30 Å long. Its first two vectors are the single domain's, and its third was free, under that domain's own stress, so that the energies are enthalpies. The two domains were joined at a plane and relaxed, from 2 starts. The learned potential PET-MAD then relaxed 15 shaken or shifted copies of one wall, and found no other low form that passed our tests. The step is a climbing elastic band of 5 images, on which one wall moves by 2.72 Å to its next like place, everywhere at once. PET-MAD relaxed 2 starting paths, and DFT 1 of them, with steps that the potential proposed. All that was done again in r²SCAN and PBEsol, each from its own relaxed crystal. The values in LDA and HSE06 are single points on the main method's structures, which tend to agree better than separate relaxations would. In one test such points' barriers in the LDA and HSE06 changed by 15 mJ/m² with the cell's length, or about a fifth of a typical 180° wall's. Our DFT code's energies are on a 6×4×1 k-mesh through Γ, where the relaxations had it shifted, at a cutoff of 540 eV (510 in HSE06). Its search for lower electronic states was on for each of those points, which were closed shells, without spin. A real wall moves far more easily, by small nuclei and with the help of heat.", "numerical_checks": "In a few early wurtzites and PbTiO₃, VASP's wall energies and barriers on the same structures lay within 3% of these. In 19 walls a search three times as wide changed no energy by over 0.1%, and lowered no barrier by over 3.4 mJ/m² (7%). In short cells of 17 wurtzites and PbTiO₃ the RPA's wall energies lay 3 to 14% over r²SCAN's, and its barriers within 9%. In AgI, CuI and CuBr its energies were 25 to 290% higher, and its barriers up to 41%. In nine fluorites its energies lay within 3%, but for the Pbca wall's, which were about 10 mJ/m² (35 to 71%) lower, and its barriers were up to 54% higher. In longer cells GaN's values moved by under 1%, and the energy and barrier of PbTiO₃'s 90° wall by 1.5 and 11%.", "series": ["The 180° wall on (110), in bulk KNbO₃ that is strained across its polar axis, changing the biaxial strain"], "lab_check": "No measured barrier or binding energy was found, nor any directly measured wall energy, so those are unchecked. The check on walls' widths was missed. In the main method PbTiO₃'s 90° wall has a width 2ξ of 3.5 Å, against 10 to 15 Å imaged at room temperature (65 to 77% less), and its energy of 70 mJ/m² is 40% above an estimate from those images (both as quoted in arXiv:cond-mat/0109257). Its 180° wall on SrTiO₃'s lattice goes from −90% to +90% in 1.4 cells, against 2 to 3 (arXiv:2209.01912). BaTiO₃'s 90° wall couldn't be compared, since its unstrained tetragonal phase is unstable at 0 K. PbTiO₃'s c/a is 1.086 in the main method and 1.167 in plain r²SCAN, against 1.064 at room temperature (2 and 10% more; doi:10.1107/S2052520616005114). Fe paired with an oxygen vacancy pins walls more than Nb does, as the hardening of PZT suggests (PMC5458888).", "doubts": ["Some of these results are doubtful; see the notes after them."], "wall_energy_mJ_per_m2": {"r²SCAN+rVV10": 49.4, "r²SCAN": 63.1, "PBEsol": 50.7, "LDA": 48.8, "HSE06": 45.8}, "barrier_to_one_step_mJ_per_m2": {"r²SCAN+rVV10": 217.5, "r²SCAN": 387.5, "PBEsol": 246.5, "LDA": 211.6, "HSE06": 256.6}, "agreement": "The methods agree on the sign of the wall's energy, and span 27% of the largest value. The methods agree on the sign of the barrier, and span 45% of the largest value.", "frame": "The wall lies in the xy plane, with the domain A above it and B below, and a step moves it upwards, so that B grows. From the non-polar parent, A's cations are shifted against its anions towards +x, and B's towards −x, and at a 90° wall both towards +z as well. A row is a line of atoms along x.", "in_r²SCAN+rVV10": {"single_domain": {"lattice_Å": {"a": 3.851, "c": 4.283}, "tensile_stress_GPa": {"a": -10.3, "c": 0.0}, "change_of_polarisation_as_the_wall_passes_by_Berry_phases_µC_per_cm2": 123.7}, "expansion_across_the_wall_pm": 2, "offset_of_A's_Nb_lattice_from_B's_along_x_and_y_pm": [44, 0], "width_2ξ_of_a_tanh_profile_Å": 2.9, "largest_polar_shift_along_y_in_the_wall_Å": 0.0, "rows_across_the_wall": {"columns": "element, height above the wall (Å), shift along x (Å) from the middle of its 12 or 6 oxygens", "rows": ["K -6.8 -0.222", "Nb -6.8 -0.308", "K -4.1 -0.224", "Nb -4.1 -0.305", "K -1.4 -0.118", "Nb -1.4 -0.289", "K 1.4 0.118", "Nb 1.4 0.289", "K 4.1 0.224", "Nb 4.1 0.304", "K 6.8 0.222", "Nb 6.8 0.307"]}, "bonds_and_charges": {"about": "An ion's neighbours are the counter-ions within 1.27 times the mean of its three shortest bonds.", "in_a_domain": {"K": {"ions_by_number_of_neighbours": {"12": 1}, "shortest_mean_longest_bond_Å": [2.724, 2.834, 3.043], "least_and_most_Bader_charge": [0.83, 0.83]}, "Nb": {"ions_by_number_of_neighbours": {"5": 1}, "shortest_mean_longest_bond_Å": [1.82, 1.923, 1.949], "least_and_most_Bader_charge": [2.84, 2.84]}, "O": {"least_and_most_Bader_charge": [-1.24, -1.18]}}, "within_2.9_Å_of_the_wall": {"O": {"least_and_most_Bader_charge": [-1.24, -1.18]}, "K": {"ions_by_number_of_neighbours": {"12": 2}, "shortest_mean_longest_bond_Å": [2.728, 2.832, 2.994], "least_and_most_Bader_charge": [0.83, 0.83]}, "Nb": {"ions_by_number_of_neighbours": {"5": 2}, "shortest_mean_longest_bond_Å": [1.825, 1.924, 1.949], "least_and_most_Bader_charge": [2.84, 2.84]}}, "the_same_at_the_top_of_the_step": {"K": {"ions_by_number_of_neighbours": {"12": 3}, "shortest_mean_longest_bond_Å": [2.713, 2.833, 3.034], "least_and_most_Bader_charge": [0.83, 0.83]}, "Nb": {"ions_by_number_of_neighbours": {"5": 2, "6": 1}, "shortest_mean_longest_bond_Å": [1.821, 1.954, 2.143], "least_and_most_Bader_charge": [2.84, 2.88]}, "O": {"least_and_most_Bader_charge": [-1.28, -1.18]}}}, "step": {"wall's_area_in_the_cell_Å2": 23.3, "images'_energies_meV": [0, 2, 6, 173, 316, 108, 0], "share_of_the_step's_dipole_by_formal_charges": [0.0, 0.0, 0.05, 0.29, 0.5, 0.77, 1.0], "furthest_move": "Nb, by 0.47 Å"}}, "in_r²SCAN": {"lattice_Å": {"a": 3.856, "c": 4.428}, "tensile_stress_GPa": {"a": -7.7, "c": 0.0}, "change_of_polarisation_as_the_wall_passes_by_Berry_phases_µC_per_cm2": 139.9, "width_2ξ_Å": 2.8}, "in_PBEsol": {"lattice_Å": {"a": 3.85, "c": 4.317}, "tensile_stress_GPa": {"a": -8.9, "c": 0.0}, "change_of_polarisation_as_the_wall_passes_by_Berry_phases_µC_per_cm2": 129.2, "width_2ξ_Å": 2.8}, "band_edges": {"about": "On the k-mesh, with the potentials lined up in the middles of the domains.", "r²SCAN+rVV10": {"gap_of_a_single_domain_eV": 2.203, "gap_of_the_cell_with_walls_eV": 2.184, "shifts_of_its_valence_and_conduction_edges_eV": [0.01, -0.01]}, "HSE06": {"gap_of_a_single_domain_eV": 3.144, "gap_of_the_cell_with_walls_eV": 3.122, "shifts_of_its_valence_and_conduction_edges_eV": [0.01, -0.01]}}, "structure_in_r²SCAN+rVV10": {"about": "The atoms within 5.5 Å of the plane where the domains were joined, in Å.", "cell": [[4.283, 0.0, 0.0], [0.0, 5.446, 0.0], [0.0, 2.723, 29.99]], "atoms": ["O 2.204 1.261 -5.452", "O 2.204 3.983 -5.452", "K -0.158 2.622 -4.092", "Nb 1.906 -0.102 -4.090", "O 0.085 -0.102 -4.091", "O 2.200 3.986 -2.725", "O 2.200 1.257 -2.725", "K -0.096 -0.102 -1.365", "Nb 1.886 2.622 -1.369", "O 0.061 2.622 -1.376", "O 2.123 1.260 0.003", "O 2.123 3.983 0.003", "K 0.059 2.622 1.371", "Nb 2.361 5.345 1.376", "O -0.098 5.345 1.382", "O 2.047 3.980 2.731", "O 2.047 1.263 2.731", "K 0.121 5.345 4.098", "Nb 2.341 2.622 4.096", "O -0.122 2.622 4.097", "O 2.042 1.259 5.458", "O 2.042 3.984 5.458"]}, "notes_on_the_results": {"doubts": ["In r²SCAN+rVV10: The band didn't fully converge, and the largest force at its top is 0.02 eV/Å.", "In r²SCAN: The band didn't fully converge, and the largest force at its top is 0.02 eV/Å.", "In PBEsol: The band didn't fully converge, and the largest force at its top is 0.01 eV/Å."]}, "run_times": ["r²SCAN+rVV10 relaxation of the unit cell in our DFT code, with starts or steps proposed by the learned potential PET-MAD, and its Berry phases, 2 runs (5 atoms): 40 to 91 s each on 8 vCPUs (AMD EPYC).", "r²SCAN+rVV10 relaxations and elastic bands of a clean wall in our DFT code, with starts or steps proposed by the learned potential PET-MAD (55 atoms): 884 s on 16 vCPUs (AMD EPYC).", "r²SCAN+rVV10 single points in our DFT code, with a search for lower electronic states (55 atoms): 161 s on 16 vCPUs (AMD EPYC).", "LDA single points in our DFT code, with a search for lower electronic states (55 atoms): 31 s on 16 vCPUs (AMD EPYC).", "HSE06 single points in our DFT code, with a search for lower electronic states (55 atoms): 36 s on one H200.", "r²SCAN relaxation of the unit cell in our DFT code, with starts or steps proposed by the learned potential PET-MAD, and its Berry phases, 2 runs (5 atoms): 39 to 125 s each on 8 vCPUs (AMD EPYC).", "r²SCAN relaxations and elastic bands of a clean wall in our DFT code, with starts or steps proposed by the learned potential PET-MAD (55 atoms): 1,160 s on 16 vCPUs (Intel Xeon).", "r²SCAN single points in our DFT code, with a search for lower electronic states (55 atoms): 121 s on 16 vCPUs (AMD EPYC).", "PBEsol relaxation of the unit cell in our DFT code, with starts or steps proposed by the learned potential PET-MAD, and its Berry phases, 2 runs (5 atoms): 43 to 55 s each on 8 vCPUs (AMD EPYC).", "PBEsol relaxations and elastic bands of a clean wall in our DFT code, with starts or steps proposed by the learned potential PET-MAD (55 atoms): 1,053 s on 8 vCPUs (AMD EPYC).", "PBEsol single points in our DFT code, with a search for lower electronic states (55 atoms): 46 s on 16 vCPUs (AMD EPYC)."]}